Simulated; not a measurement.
{"formula": "Zr3GeCN", "space_group": "P-3m1", "property": "orbital make-up of the electronic states", "method": {"name": "r²SCAN, with Löwdin's projections of the states", "program": "our DFT code", "known_error": "In our tests on 61 crystals, our DFT code and VASP agreed within 0.05 eV on a centre and 1 point on a share nine times in ten, but another choice of orbitals often changes a share by 10 to 60% of itself, and typically moves a centre by 0.1 eV, or by 0.3 for an early metal's d and 0.7 for a metal's p."}, "notes": ["Our DFT code projects the states on free atoms' orbitals, made orthogonal by Löwdin's method, and our own script averages over energy, so counts and shares are approximate.", "A shell's centre is the mean energy of the middle 80% of its filled states, over all its element's atoms, and its marks are the means around their 10% and 90% points. Its count includes its share of the bonds, so a formally empty shell has one too.", "What a shell has below the lowest energy that is counted, as in the 2s bands of N, O and F, is left out, so its count can be short.", "Energies are from the Fermi level, and states are counted down to −12 eV, or −17 for Ge 4s. A shell may have gaps between its marks, so its centre is a mean and needn't be a level. Weight in a distant band can pull a mark far out, and the centre too.", "Densities of states are of both spins, and are converged to about 5%, except beside narrow peaks and in dips. Those at the Fermi level are averaged over about 0.1 eV, so beside a steep edge they take in its tail.", "The rest of the states lies in shells that aren't named, such as most elements' outer s, or in no orbital, as between the atoms. Most metals' empty p shells aren't projected on, so their neighbours' counts and shares take in part of that weight."], "structure": {"cell": {"a": 3.299, "c": 19.05}, "sites": [["Zr", "1a", 0, 0, 0], ["Zr", "1b", 0, 0, 0.5], ["Zr", "2d", "1/3", "2/3", 0.1361], ["Zr", "2d", "1/3", "2/3", 0.362], ["Ge", "2c", 0, 0, 0.2483], ["C", "2d", "1/3", "2/3", 0.5739], ["N", "2d", "1/3", "2/3", 0.9319]], "relaxed_in": "r²SCAN", "starting_structure": "a calculated one from the Open Quantum Materials Database"}, "values": {"filled_shells": {"Zr 4d": {"electrons_per_atom": 2.8, "centre_eV": -3.2, "lower_mark_eV": -7.5, "upper_mark_eV": -0.5}, "Ge 4s": {"electrons_per_atom": 1.5, "centre_eV": -8.74, "lower_mark_eV": -10.3, "upper_mark_eV": -5.5}, "Ge 4p": {"electrons_per_atom": 2.8, "centre_eV": -2.88, "lower_mark_eV": -5.8, "upper_mark_eV": -1.3}, "C 2p": {"electrons_per_atom": 3.3, "centre_eV": -3.16, "lower_mark_eV": -4.6, "upper_mark_eV": -2.1}, "N 2p": {"electrons_per_atom": 4.1, "centre_eV": -5.22, "lower_mark_eV": -6.4, "upper_mark_eV": -3.8}}, "states_at_the_fermi_level_per_eV_per_atom": 0.32, "mean_states_per_eV_per_atom_in_ranges_from_the_fermi_level": {"−1.5 to 0 eV": 0.27, "−0.3 to 0 eV": 0.37, "0 to 0.3 eV": 0.27, "0 to 1.5 eV": 0.41}, "shares_at_the_fermi_level_percent": {"Zr 4d": 77, "Ge 4p": 11, "N 2p": 5, "C 2p": 3, "Ge 4s": 1, "the rest": 4}, "states_at_the_fermi_level_per_eV_per_atom_of_its_element": {"Zr 4d": 0.49, "Ge 4s": 0.014, "Ge 4p": 0.2, "C 2p": 0.052, "N 2p": 0.089}}, "ground_state": {"method": "r²SCAN", "program": "our DFT code", "energy_above_hull_meV_per_atom": 95, "magnetic_order": "none"}, "notes_on_the_results": {"notes": ["Within 1.5 eV of the Fermi level the density of states, per eV and atom and averaged over about 0.1 eV, is highest (0.52) at +1.05 eV. Within 1.5 eV of the Fermi level it is lowest (0.18) at −1.10 eV."]}, "run_times": {"this_property": ["Our DFT code, r²SCAN single point with density of states (12 atoms, 432 k-points, 2,116-point k-mesh for the density of states): 12 s on 16 vCPUs (AMD EPYC)."]}}